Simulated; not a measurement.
{"formula": "YFeAl", "space_group": "Imma", "property": "magnetic moments under pressure", "method": {"name": "r²SCAN, from cells of slightly less and more volume with the shape and atoms relaxed, at 0 K", "program": "dft", "known_error": "In our tests of r²SCAN on three strongly magnetic metals, the net moment's fall with pressure was within 12% of the measured one in two of them, but three times too small in YFe₂, and in 29 crystals whose d ln m/d ln V was 1 or more, another meta-GGA found no magnetic order in half, and typically differed by a factor of two in the rest."}, "notes": ["The remaining notes are on the crystal's structure and ground state.", "r²SCAN puts the magnetic metals Cr, Fe and Co too low in energy beside many of their compounds, so one that has been made can seem unstable, most of all where that element is among its competing phases.", "r²SCAN can give a metal moments that are too large, or that the real one lacks, and can choose the wrong order."], "caution": "The crystal's structure or ground state is in some doubt; see the notes after the results.", "values": {"log_moment_slope_with_log_volume": 0.85, "hydrostatic_bulk_modulus_GPa": 81.7}, "structure": {"cell": {"a": 5.379, "b": 5.496, "c": 7.578}, "sites": [["Y", "4e", 0, 0.25, 0.6218], ["Fe", "4c", 0.25, 0.25, 0.25], ["Al", "4a", 0, 0, 0]], "relaxed_in": "r²SCAN", "starting_structure": "a calculated one from the Materials Project"}, "ground_state": {"method": "r²SCAN", "program": "dft", "energy_above_hull_meV_per_atom": 50, "magnetic_order": "antiferromagnetic", "kind_of_order_is_decided_in_this_method": false}, "notes_on_the_results": {"notes": ["With 2% less and more volume (steps of 0.02 in ln V), and the shape and atoms relaxed, in the same magnetic order, the pressure changes by +1.68 and −1.59 GPa, which is a bulk modulus of 81.7 GPa. Each 1% of volume changes a by 0.32%, b by 0.32% and c by 0.36%.", "The integral of the spin density's size, which is 1.16 μB per atom, changes by −1.80% when squeezed and by +1.59% when stretched, so d ln m/d ln V is 0.85.", "The remaining notes are on the crystal's structure and ground state.", "Another structure of this formula, one from the Materials Project in space group Amm2, lies 18 meV per atom below the crystal.", "The magnetic order is undecided, since the lowest states are too close to rank with confidence.", "In its magnetic order, a distortion strains the crystal by up to 0.3%, which is averaged out in the structure that is given."]}, "run_times": {"this_property": ["r²SCAN relaxation in a fixed cell, 7 runs (12 atoms, 405 k-points, spin-polarised): from 18 s (1 step) to 32 s (3 steps) on 16 vCPUs (AMD EPYC), summing to 3.0 min."]}}